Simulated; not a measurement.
{"material": "amorphous Mg₀.₈Ta₀.₂O₁.₃ on Si", "family": "amorphous insulators on silicon, germanium and other cubic channels", "design": {"channel": "Si", "host": "Mg", "guest": "Ta", "share": 0.2, "nitrogen": 0}, "what": "one cell of amorphous Mg₀.₈Ta₀.₂O₁.₃", "formula": "Mg40Ta10O65", "method": "Quenched from the melt with the learned potential PET-MAD, which also gave the vibrations, and relaxed with its cell in r²SCAN (our DFT code). The gap with vibrations is from one snapshot, so its difference from the gap at rest is noisy. A gap is at Γ. It passes over one filled level for every 20 anions, and up to as many empty ones that are spread over fewer than ten atoms. The optical permittivity is from r²SCAN in VASP.", "check_against_measurements": {"summary": "This method failed its check, against internal photoemission from one group on 12 channels and photoemission from seven groups on silicon. Between channels, a change in the insulator's conduction edge over the channel's valence edge was 0.68 eV off (root mean square), where 0.5 was allowed and predicting no change gives 0.70. A change of insulator was 0.69 eV off for electrons, against 0.64, and 0.87 for holes, against 0.92. Without silica, both were about twice as far off as predicting no change. Against internal photoemission, the conduction edges of insulators other than silica lay 0.5 eV too low on silicon, on average, and 0.5 eV too high on germanium. Barriers for holes were 0.7 eV too high on average, and Al₂O₃'s and HfO₂'s on silicon 0.9 to 2.3 eV too high. Nine of the alloy channels weren't compared, SiGe among them. The channel's gap, which the barrier for electrons subtracts, is unchecked, as are the density, the permittivity and the bonds.", "properties": {}}, "caveats": ["By our own rule, a cell is partly crystallised if its cations' strongest Bragg peak is over half a perfect crystal's. Glassy ones have 0.15 to 0.4 of it, and some lie between.", "The hybrid's gaps of these glasses can miss those of real films by about 2 eV either way. Silica's is 9.9 eV against a measured 8.9 (Afanas'ev and Stesmans, 2000)."], "quench_ps": 14.7, "partly_crystallised": false, "density_g_cm3": 4.414, "optical_permittivity_zz": 3.056, "gap_ev": {"r2scan": 3.987, "hse06": 5.001, "dielectric_dependent_pbe0": 6.467, "dielectric_dependent_pbe0_with_vibrations": 6.181}, "cations": {"Mg": {"anions_around": 4.525, "median_bond_angstrom": 2.015}, "Ta": {"anions_around": 5.4, "median_bond_angstrom": 1.941}}, "largest_force_left_ev_angstrom": 0.014, "structure_from_learned_potential": {"lattice_angstrom": [[11.3, 0.0, 0.0], [0.0, 11.3, 0.0], [0.0, 0.0, 11.3]], "sites_fractional": [["O", 0.5508, 0.7165, 0.7013], ["Mg", 0.04, 0.2912, 0.583], ["Mg", 0.3272, 0.4044, 0.1656], ["O", 0.0735, 0.1368, 0.2039], ["Ta", 0.6638, 0.7808, 0.0611], ["O", 0.5395, 0.5264, 0.5696], ["Ta", 0.669, 0.0427, 0.2706], ["Mg", 0.2198, 0.6268, 0.9333], ["O", 0.596, 0.516, 0.3281], ["O", 0.2863, 0.1561, 0.3918], ["O", 0.2031, 0.995, 0.9486], ["O", 0.0936, 0.7504, 0.9012], ["O", 0.7437, 0.8228, 0.6222], ["O", 0.3391, 0.8865, 0.4625], ["O", 0.5301, 0.9883, 0.5847], ["Mg", 0.3858, 0.668, 0.1377], ["Ta", 0.073, 0.8153, 0.7497], ["O", 0.6535, 0.1508, 0.1329], ["O", 0.6849, 0.9093, 0.3746], ["Mg", 0.1256, 0.5789, 0.2099], ["Mg", 0.8143, 0.206, 0.0937], ["Mg", 0.1799, 0.8593, 0.0582], ["Mg", 0.8152, 0.9141, 0.4889], ["Ta", 0.4641, 0.563, 0.4129], ["Mg", 0.9657, 0.0163, 0.1357], ["O", 0.9061, 0.3436, 0.1486], ["Mg", 0.452, 0.9394, 0.1376], ["Mg", 0.1745, 0.5031, 0.608], ["Mg", 0.362, 0.0242, 0.8809], ["Ta", 0.6708, 0.6761, 0.5932], ["O", 0.3151, 0.6009, 0.5459], ["O", 0.6423, 0.1666, 0.393], ["O", 0.9066, 0.0911, 0.9965], ["O", 0.0057, 0.7023, 0.6507], ["O", 0.9976, 0.4016, 0.8931], ["Mg", 0.3292, 0.2566, 0.6706], ["O", 0.6386, 0.9281, 0.1434], ["O", 0.2169, 0.4619, 0.0203], ["O", 0.1241, 0.9608, 0.3757], ["Mg", 0.8387, 0.4726, 0.5327], ["O", 0.2085, 0.3359, 0.5722], ["Mg", 0.2585, 0.7263, 0.4378], ["O", 0.1519, 0.5229, 0.7839], ["O", 0.2966, 0.0974, 0.7288], ["Mg", 0.8467, 0.9634, 0.9027], ["O", 0.7138, 0.3633, 0.494], ["O", 0.7314, 0.0336, 0.797], ["O", 0.0018, 0.1899, 0.7248], ["Mg", 0.9677, 0.6815, 0.4779], ["Mg", 0.5742, 0.3352, 0.3639], ["Mg", 0.9739, 0.538, 0.7606], ["Mg", 0.4729, 0.7551, 0.8761], ["O", 0.9757, 0.5694, 0.1105], ["O", 0.4432, 0.515, 0.0856], ["O", 0.8036, 0.2964, 0.9403], ["Mg", 0.199, 0.1275, 0.0754], ["O", 0.9784, 0.2611, 0.4165], ["Mg", 0.1365, 0.0869, 0.8049], ["Mg", 0.8695, 0.0833, 0.6876], ["O", 0.8994, 0.8115, 0.3854], ["O", 0.6898, 0.6792, 0.1847], ["Ta", 0.176, 0.3816, 0.8878], ["Ta", 0.2858, 0.0019, 0.3454], ["O", 0.5387, 0.2786, 0.9333], ["O", 0.8366, 0.0739, 0.2591], ["Mg", 0.4179, 0.6012, 0.6884], ["Mg", 0.0396, 0.3045, 0.2511], ["O", 0.6989, 0.2413, 0.6877], ["O", 0.477, 0.0027, 0.3015], ["O", 0.6335, 0.7049, 0.9158], ["O", 0.1787, 0.4125, 0.2673], ["O", 0.4891, 0.2883, 0.5992], ["Mg", 0.9537, 0.7213, 0.0212], ["O", 0.2225, 0.6916, 0.0984], ["Mg", 0.5849, 0.1443, 0.563], ["O", 0.4542, 0.9074, 0.8016], ["Mg", 0.6122, 0.9178, 0.7233], ["O", 0.8146, 0.8304, 0.0042], ["O", 0.9776, 0.9506, 0.7722], ["Mg", 0.8088, 0.2182, 0.4429], ["O", 0.798, 0.6248, 0.4714], ["O", 0.3734, 0.6168, 0.8539], ["O", 0.3314, 0.2429, 0.1031], ["Ta", 0.6175, 0.3854, 0.6506], ["O", 0.5751, 0.7187, 0.455], ["Mg", 0.7411, 0.7319, 0.3416], ["O", 0.4792, 0.7893, 0.0583], ["O", 0.278, 0.9591, 0.1816], ["Mg", 0.0027, 0.0906, 0.3729], ["O", 0.8778, 0.5929, 0.8955], ["Mg", 0.6015, 0.4939, 0.1548], ["O", 0.2123, 0.8563, 0.6829], ["O", 0.1358, 0.2213, 0.9284], ["O", 0.9948, 0.4648, 0.5969], ["O", 0.3768, 0.6672, 0.3145], ["O", 0.1075, 0.6774, 0.3668], ["Mg", 0.4436, 0.4583, 0.9146], ["Mg", 0.3632, 0.9504, 0.6503], ["Mg", 0.2545, 0.3269, 0.4057], ["Mg", 0.6843, 0.201, 0.8576], ["O", 0.4039, 0.4103, 0.3851], ["Mg", 0.9571, 0.2287, 0.8925], ["O", 0.7211, 0.493, 0.0321], ["O", 0.7457, 0.5346, 0.6772], ["Ta", 0.8821, 0.4558, 0.0199], ["O", 0.457, 0.06, 0.0196], ["O", 0.5356, 0.3292, 0.1965], ["Ta", 0.4969, 0.2144, 0.0752], ["Mg", 0.7068, 0.5609, 0.8612], ["Mg", 0.5195, 0.8911, 0.4403], ["O", 0.3246, 0.3567, 0.8154], ["O", 0.5725, 0.4555, 0.7944], ["Mg", 0.0426, 0.8246, 0.2974], ["O", 0.8675, 0.0708, 0.5171], ["O", 0.0229, 0.8549, 0.131]]}, "structure_after_r2scan": {"lattice_angstrom": [[11.247, -0.139, 0.198], [-0.139, 11.516, -0.141], [0.198, -0.141, 11.107]], "sites_fractional": [["O", 0.5404, 0.7147, 0.6985], ["Mg", 0.036, 0.2925, 0.5855], ["Mg", 0.3196, 0.4114, 0.1722], ["O", 0.0761, 0.1385, 0.2052], ["Ta", 0.665, 0.7785, 0.0581], ["O", 0.5318, 0.523, 0.569], ["Ta", 0.6652, 0.0428, 0.2673], ["Mg", 0.2158, 0.6247, 0.9357], ["O", 0.5981, 0.5112, 0.3344], ["O", 0.2931, 0.1565, 0.3924], ["O", 0.2013, 0.9971, 0.9497], ["O", 0.0956, 0.7494, 0.9053], ["O", 0.7412, 0.822, 0.6212], ["O", 0.3397, 0.8877, 0.4636], ["O", 0.5362, 0.9853, 0.5821], ["Mg", 0.3842, 0.6668, 0.1363], ["Ta", 0.0774, 0.8138, 0.7539], ["O", 0.6499, 0.144, 0.1282], ["O", 0.685, 0.9081, 0.3644], ["Mg", 0.1181, 0.581, 0.2165], ["Mg", 0.8127, 0.204, 0.0958], ["Mg", 0.1809, 0.8589, 0.0588], ["Mg", 0.8061, 0.9195, 0.485], ["Ta", 0.4595, 0.5616, 0.4114], ["Mg", 0.9668, 0.0183, 0.1348], ["O", 0.9026, 0.3446, 0.1509], ["Mg", 0.4546, 0.938, 0.1335], ["Mg", 0.1732, 0.5, 0.6017], ["Mg", 0.3639, 0.0275, 0.8808], ["Ta", 0.6669, 0.6754, 0.593], ["O", 0.3132, 0.6009, 0.5457], ["O", 0.642, 0.1658, 0.3938], ["O", 0.9112, 0.0925, 0.996], ["O", 0.007, 0.701, 0.6556], ["O", 0.0009, 0.4, 0.8944], ["Mg", 0.3292, 0.254, 0.6572], ["O", 0.6405, 0.9285, 0.1324], ["O", 0.2236, 0.4603, 0.0167], ["O", 0.1238, 0.9675, 0.3856], ["Mg", 0.8426, 0.4785, 0.529], ["O", 0.206, 0.3348, 0.5708], ["Mg", 0.2604, 0.7273, 0.4421], ["O", 0.1565, 0.523, 0.782], ["O", 0.3038, 0.0967, 0.7248], ["Mg", 0.8468, 0.9651, 0.9039], ["O", 0.7214, 0.3632, 0.497], ["O", 0.7389, 0.0363, 0.7954], ["O", 0.0083, 0.1862, 0.7242], ["Mg", 0.9641, 0.6958, 0.4819], ["Mg", 0.5665, 0.3319, 0.3751], ["Mg", 0.9801, 0.5382, 0.7625], ["Mg", 0.476, 0.7553, 0.8725], ["O", 0.9712, 0.5705, 0.1149], ["O", 0.4442, 0.5127, 0.0936], ["O", 0.8048, 0.2926, 0.9412], ["Mg", 0.2008, 0.1345, 0.0736], ["O", 0.9796, 0.2606, 0.4183], ["Mg", 0.1399, 0.0869, 0.8051], ["Mg", 0.8837, 0.0727, 0.6862], ["O", 0.8997, 0.8175, 0.3873], ["O", 0.6913, 0.6808, 0.1811], ["Ta", 0.1796, 0.3817, 0.8819], ["Ta", 0.2882, 0.0018, 0.3501], ["O", 0.5362, 0.2764, 0.9357], ["O", 0.8348, 0.0811, 0.2566], ["Mg", 0.4106, 0.595, 0.6919], ["Mg", 0.0339, 0.3039, 0.2501], ["O", 0.6726, 0.2399, 0.6896], ["O", 0.4809, 0.0029, 0.3008], ["O", 0.637, 0.7029, 0.9091], ["O", 0.1666, 0.4173, 0.2701], ["O", 0.4878, 0.2926, 0.5724], ["Mg", 0.952, 0.721, 0.0272], ["O", 0.2188, 0.6908, 0.1028], ["Mg", 0.5784, 0.1438, 0.5633], ["O", 0.4578, 0.909, 0.8051], ["Mg", 0.6167, 0.9234, 0.7217], ["O", 0.8194, 0.8285, 0.9985], ["O", 0.9852, 0.9487, 0.7706], ["Mg", 0.8084, 0.216, 0.44], ["O", 0.8008, 0.626, 0.468], ["O", 0.3745, 0.6165, 0.8625], ["O", 0.3303, 0.2502, 0.1144], ["Ta", 0.6141, 0.3868, 0.6467], ["O", 0.5784, 0.717, 0.4531], ["Mg", 0.7446, 0.7313, 0.3396], ["O", 0.4804, 0.7868, 0.0577], ["O", 0.2799, 0.9479, 0.1878], ["Mg", 0.0051, 0.0933, 0.3752], ["O", 0.8795, 0.5873, 0.8977], ["Mg", 0.6003, 0.489, 0.1597], ["O", 0.2202, 0.8487, 0.684], ["O", 0.1404, 0.2245, 0.927], ["O", 0.9936, 0.4614, 0.6006], ["O", 0.3818, 0.6693, 0.316], ["O", 0.1073, 0.6862, 0.3709], ["Mg", 0.4394, 0.4608, 0.9191], ["Mg", 0.3693, 0.9468, 0.6507], ["Mg", 0.2467, 0.3217, 0.3991], ["Mg", 0.6838, 0.201, 0.8574], ["O", 0.3899, 0.4168, 0.3682], ["Mg", 0.9601, 0.2285, 0.8938], ["O", 0.719, 0.4884, 0.0315], ["O", 0.7397, 0.5373, 0.6737], ["Ta", 0.8802, 0.4541, 0.0219], ["O", 0.4472, 0.0639, 0.0267], ["O", 0.5491, 0.3249, 0.2017], ["Ta", 0.4952, 0.2167, 0.0812], ["Mg", 0.7076, 0.5573, 0.8618], ["Mg", 0.5208, 0.8853, 0.4357], ["O", 0.3286, 0.3594, 0.8033], ["O", 0.5708, 0.4543, 0.7971], ["Mg", 0.0482, 0.8308, 0.3002], ["O", 0.867, 0.0721, 0.5154], ["O", 0.0217, 0.8589, 0.134]]}, "run_times": ["r²SCAN and HSE06 on the channel's crystal in our DFT code (8 atoms): 26 s on 16 vCPUs (Intel Xeon).", "melt, quench and vibrations of the glass with PET-MAD, 6 runs (115 atoms): 1,229 to 3,295 s each on 4 vCPUs (AMD EPYC, Intel Xeon).", "r²SCAN relaxation of the glass in our DFT code, 6 runs (115 atoms): 214 to 335 s each on 16 vCPUs (AMD EPYC, Intel Xeon).", "levels of the glass in our DFT code, once with HSE06 and twice with dielectric-dependent PBE0, 6 runs (115 atoms): 270 to 458 s each on 16 vCPUs (AMD EPYC, Intel Xeon).", "melt and quench of the insulator on the channel with PET-MAD, 10 runs (242 atoms): 735 to 1,507 s each on 16 vCPUs (AMD EPYC, Intel Xeon).", "r²SCAN relaxation of the stack in our DFT code, 10 runs (242 atoms): 134 to 417 s each on 16 vCPUs (AMD EPYC, Intel Xeon)."]}